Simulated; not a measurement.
{"material": "amorphous SiO₂/largely crystalline HfO₂ with an oxide layer of 75% Ga and 25% Tl", "family": "dipole layers between amorphous silica and largely crystalline hafnia", "design": {"dopant": "Tl", "codopant": "Ga", "share": 75}, "added_cations_1e14_per_cm2": {"Ga": 5.44, "Tl": 1.81}, "method": "Learned potentials made this structure. NEP89 quenched the two films, and PET-MAD relaxed them, and then, with every mass set to 25 u, melted the middle of the stack at 5000 K, held it at 3200 K for 4.5 ps, cooled it to 1400 K in 9 ps and then to 100 K, and relaxed it. r²SCAN at 500 eV (PAW, Γ point, dipole correction) then relaxed it for up to 12 steps, towards 0.12 eV/Å. Atoms tagged 0 stayed where the potentials put them, and those tagged 2 moved as one body. The undoped stacks' and crystalline oxides' values were calculated beforehand in the DFT code, with the same PAW files. A threshold shift is the vacuum step of a blank, which is the same stack with a layer of HfO₂, less this stack's.", "check_against_measurements": "This method missed its check: for six elements, differences between mean shifts were 0.32 V off, where 0.25 was allowed and predicting no change gives 0.44. That supports a large change's direction, and not its size. The other quantities are unchecked. No measured shift was compared for Ga. No measured shift was compared for Tl.", "limits": "There is no silicon channel, gate metal or fixed charge, and the layer was put at the interface by hand. The potentials have no explicit long-range electrostatics. PET-MAD's energies favour large dipoles more than r²SCAN's do, so it probably exaggerates differences between layers. The slab's free faces can set its gap. The melt's height is fixed by an assumed volume for each oxide, which the added thickness mostly repeats.", "note": "This is one small glass. Its step scatters from glass to glass by 0.6 to 1.2 V, depending on the layer, so only the mean of many is a prediction. A state's shares are as the DFT code divides it among the atoms, and another division would give other shares.", "zero_of_the_shifts": "The blank only adds HfO₂ to HfO₂, which should shift nothing, yet its vacuum step lies 0.26 ± 0.05 V from that of the stack with no layer, for an unknown cause. So the zero of these shifts is unsure by about that much, and those from the blank were mostly more negative than the measured ones.", "threshold_shift_of_all_cells_V": {"mean": -0.435, "standard_error": 0.077, "cells": 125, "mean_from_the_stack_with_no_layer": -0.174}, "r2SCAN": {"vacuum_step_hafnia_less_silica_eV": -2.676, "slab_gap_eV": 3.518, "highest_filled_state_shares": {"O": 0.96, "Si": 0.02, "Hf": 0.0, "Ga": 0.02, "Tl": 0.0}, "lowest_empty_state_shares": {"O": 0.4, "Si": 0.0, "Hf": 0.6, "Ga": 0.0, "Tl": 0.0}, "threshold_shift_V": 1.105, "largest_force_left_eV_per_angstrom": 0.082, "dopants": {"Ga": {"effective_coordination_number": 3.99, "oxygen_bond_angstrom": 1.859, "share_of_its_oxygens_on_Si": 0.5, "share_of_its_oxygens_on_Hf": 0.45}, "Tl": {"effective_coordination_number": 3.87, "oxygen_bond_angstrom": 2.725, "share_of_its_oxygens_on_Si": 0.6, "share_of_its_oxygens_on_Hf": 0.5}}, "Si_O_Si_bridges": 41, "oxygens_on_one_Si": 14, "O_O_bonds": 0}, "structure_from_the_learned_potentials": {"cell_angstrom": [10.5, 10.5, 29.0], "elements": "O Si Si O O Si Si O O Si O O O O O O Si Si O O O O O Si O O O O O Si O O Si Si Si O O O O O Si O Si O O Si O Si O O O O O O Si Si Si O Si O Si O O O O O Si Si Si O O O O O O O Hf O O Hf Hf O Hf O Hf O O Hf O O O Hf O O Hf O Hf O O Hf O O O O Hf O O O Hf Hf O O O Hf O Hf O Hf O O O Hf O Hf O Hf O O O Hf O O Hf O O Hf O Hf O O O Hf O O O O O O O Ga O O O O Ga Ga Ga Tl Ga Tl O Ga", "tags": "011101101001001000001100111100000101100011010011010001100011010011011000122121121211212112122221111211222212211222212111211221121211122122112122111111111111111111", "positions_angstrom": [[3.617, 1.126, 7.518], [9.978, 9.601, 14.724], [3.841, 2.267, 15.343], [6.52, 2.221, 13.007], [2.63, 7.328, 5.691], [6.751, 5.69, 11.809], [2.636, 1.468, 11.522], [6.095, 4.151, 5.928], [5.631, 4.567, 12.25], [1.507, 3.139, 6.314], [9.418, 0.23, 6.145], [1.83, 8.342, 10.037], [2.141, 4.634, 6.075], [0.182, 6.115, 6.137], [6.143, 2.912, 10.32], [10.441, 2.784, 5.982], [6.279, 2.517, 6.118], [1.749, 6.162, 6.467], [7.219, 9.412, 6.997], [8.988, 1.961, 8.068], [2.396, 10.381, 11.892], [8.919, 9.446, 15.975], [2.459, 2.173, 5.417], [8.832, 9.543, 7.098], [10.238, 0.688, 14.4], [4.051, 8.486, 11.202], [9.845, 7.104, 11.198], [1.489, 7.936, 12.523], [9.32, 8.074, 6.702], [2.61, 7.685, 8.787], [4.846, 8.746, 6.458], [6.202, 2.205, 7.717], [6.778, 5.261, 6.919], [8.444, 5.825, 14.236], [9.443, 6.507, 7.073], [7.948, 0.783, 10.312], [4.587, 3.343, 14.233], [1.699, 2.822, 7.909], [9.465, 6.393, 8.705], [7.808, 2.2, 5.667], [10.363, 7.554, 12.658], [5.913, 6.797, 11.045], [3.26, 8.761, 6.234], [10.479, 4.585, 10.428], [5.09, 1.649, 5.402], [9.194, 1.832, 6.443], [2.834, 1.522, 9.929], [2.438, 8.814, 11.46], [9.324, 9.931, 8.596], [7.998, 5.27, 10.849], [3.969, 6.852, 9.1], [2.619, 8.9, 7.712], [6.53, 4.688, 8.418], [9.568, 8.816, 13.337], [5.154, 3.067, 12.663], [3.077, 2.262, 8.545], [6.088, 8.315, 7.364], [6.265, 6.781, 6.874], [9.459, 5.812, 10.249], [0.01, 1.386, 10.066], [3.602, 1.123, 5.887], [4.056, 2.067, 12.086], [8.343, 5.433, 6.574], [1.749, 6.509, 8.075], [7.345, 6.371, 13.167], [9.952, 6.27, 13.677], [5.746, 3.326, 8.796], [9.201, 0.888, 9.298], [4.995, 7.665, 10.104], [5.972, 8.356, 8.997], [3.092, 10.142, 5.384], [4.138, 3.494, 8.645], [3.773, 7.529, 19.029], [0.396, 7.932, 21.592], [0.445, 9.683, 23.547], [8.272, 1.969, 15.575], [1.811, 9.682, 22.072], [9.044, 7.513, 18.528], [2.591, 1.356, 14.955], [7.06, 2.675, 22.091], [8.61, 2.518, 17.669], [5.648, 0.93, 21.602], [8.262, 9.415, 17.833], [4.753, 2.372, 18.914], [9.651, 4.426, 23.183], [1.534, 2.492, 12.082], [8.503, 9.679, 23.612], [0.111, 4.286, 19.5], [2.698, 6.463, 16.211], [8.171, 4.425, 21.804], [8.108, 4.217, 14.331], [7.059, 6.176, 22.09], [3.246, 9.68, 23.606], [8.505, 6.179, 23.612], [1.81, 2.681, 22.069], [7.032, 9.571, 19.949], [5.645, 7.961, 19.432], [0.276, 3.267, 14.962], [3.364, 3.304, 16.472], [7.063, 9.677, 22.086], [1.679, 9.626, 19.91], [4.697, 9.942, 19.242], [5.689, 2.675, 23.563], [5.644, 4.424, 21.604], [1.809, 6.182, 22.072], [2.926, 7.932, 21.788], [8.998, 4.623, 18.262], [8.174, 7.927, 21.799], [9.65, 7.928, 23.182], [5.721, 4.347, 19.306], [6.87, 3.515, 17.155], [5.645, 7.921, 21.604], [8.504, 2.675, 23.616], [9.652, 0.928, 23.181], [5.69, 6.173, 23.563], [0.223, 8.077, 19.491], [0.394, 4.43, 21.591], [6.047, 0.931, 19.508], [5.229, 1.495, 15.73], [5.828, 5.687, 17.805], [0.447, 2.681, 23.548], [2.586, 6.144, 18.162], [6.969, 2.769, 19.967], [4.393, 4.429, 23.184], [5.689, 9.677, 23.553], [2.929, 2.919, 18.355], [8.183, 6.372, 15.731], [2.928, 0.929, 21.786], [3.386, 9.315, 16.725], [4.393, 7.928, 23.184], [6.765, 6.178, 19.976], [6.707, 8.151, 17.679], [0.563, 0.962, 19.298], [2.924, 4.434, 21.788], [0.446, 6.179, 23.549], [7.724, 6.17, 17.621], [0.399, 0.935, 21.59], [4.394, 0.928, 23.183], [9.77, 9.901, 19.113], [1.582, 2.754, 19.975], [8.176, 0.928, 21.796], [6.626, 2.946, 15.286], [3.247, 2.68, 23.599], [3.247, 6.182, 23.604], [7.486, 0.832, 18.016], [0.89, 8.973, 15.139], [3.745, 4.694, 19.129], [10.48, 1.557, 17.267], [9.077, 2.659, 12.236], [0.066, 2.886, 11.071], [9.63, 2.448, 19.468], [1.324, 7.884, 17.895], [2.329, 0.96, 18.251], [1.395, 4.385, 17.998], [7.477, 2.138, 11.355], [3.064, 9.674, 18.496], [0.876, 1.634, 15.575], [1.932, 4.912, 14.088], [9.346, 2.606, 14.061], [5.268, 9.395, 15.197], [1.139, 6.179, 19.868], [2.081, 8.185, 16.156]]}, "structure_after_r2SCAN": {"cell_angstrom": [10.5, 10.5, 29.0], "elements": "O Si Si O O Si Si O O Si O O O O O O Si Si O O O O O Si O O O O O Si O O Si Si Si O O O O O Si O Si O O Si O Si O O O O O O Si Si Si O Si O Si O O O O O Si Si Si O O O O O O O Hf O O Hf Hf O Hf O Hf O O Hf O O O Hf O O Hf O Hf O O Hf O O O O Hf O O O Hf Hf O O O Hf O Hf O Hf O O O Hf O Hf O Hf O O O Hf O O Hf O O Hf O Hf O O O Hf O O O O O O O Ga O O O O Ga Ga Ga Tl Ga Tl O Ga", "tags": "011101101001001000001100111100000101100011010011010001100011010011011000122121121211212112122221111211222212211222212111211221121211122122112122111111111111111111", "positions_angstrom": [[3.617, 1.126, 7.518], [10.36, 9.704, 14.552], [4.19, 2.294, 15.187], [6.736, 2.218, 12.917], [2.63, 7.328, 5.691], [6.932, 5.735, 11.75], [2.781, 1.487, 11.531], [6.095, 4.151, 5.928], [5.867, 4.594, 12.215], [1.507, 3.139, 6.314], [9.418, 0.23, 6.145], [1.919, 8.412, 10.045], [2.141, 4.634, 6.075], [0.182, 6.115, 6.137], [6.191, 2.912, 10.331], [10.441, 2.784, 5.982], [6.279, 2.517, 6.118], [1.749, 6.162, 6.467], [7.219, 9.412, 6.997], [8.988, 1.961, 8.068], [2.554, 10.401, 11.911], [9.332, 9.587, 15.821], [2.459, 2.173, 5.417], [8.832, 9.543, 7.098], [10.587, 0.781, 14.168], [4.176, 8.471, 11.212], [10.023, 7.145, 11.111], [1.714, 7.903, 12.492], [9.32, 8.074, 6.702], [2.61, 7.685, 8.787], [4.846, 8.746, 6.458], [6.202, 2.205, 7.717], [6.778, 5.261, 6.919], [8.702, 5.9, 14.083], [9.443, 6.507, 7.073], [8.049, 0.788, 10.321], [4.88, 3.369, 14.096], [1.699, 2.822, 7.909], [9.465, 6.393, 8.705], [7.808, 2.2, 5.667], [10.593, 7.565, 12.552], [6.017, 6.762, 10.969], [3.26, 8.761, 6.234], [10.672, 4.626, 10.363], [5.09, 1.649, 5.402], [9.194, 1.832, 6.443], [2.888, 1.521, 9.932], [2.593, 8.846, 11.446], [9.324, 9.931, 8.596], [8.177, 5.263, 10.828], [3.969, 6.852, 9.1], [2.619, 8.9, 7.712], [6.53, 4.688, 8.418], [9.863, 8.854, 13.242], [5.386, 3.068, 12.508], [3.077, 2.262, 8.545], [6.088, 8.315, 7.364], [6.265, 6.781, 6.874], [9.615, 5.824, 10.214], [0.113, 1.384, 9.994], [3.602, 1.123, 5.887], [4.216, 2.079, 12.042], [8.343, 5.433, 6.574], [1.749, 6.509, 8.075], [7.563, 6.474, 13.068], [10.214, 6.267, 13.523], [5.746, 3.326, 8.796], [9.271, 0.888, 9.276], [5.04, 7.628, 10.086], [5.972, 8.356, 8.997], [3.092, 10.142, 5.384], [4.138, 3.494, 8.645], [4.317, 7.73, 18.762], [0.984, 8.12, 21.362], [1.032, 9.871, 23.317], [8.603, 2.037, 15.386], [2.398, 9.869, 21.842], [9.607, 7.7, 18.35], [2.944, 1.399, 14.763], [7.647, 2.863, 21.861], [9.114, 2.708, 17.438], [6.236, 1.118, 21.372], [8.806, 9.607, 17.709], [5.286, 2.559, 18.734], [10.239, 4.614, 22.953], [1.663, 2.518, 12.054], [9.091, 9.867, 23.382], [0.648, 4.483, 19.269], [3.23, 6.638, 15.949], [8.758, 4.612, 21.574], [8.364, 4.312, 14.213], [7.647, 6.364, 21.86], [3.834, 9.868, 23.376], [9.093, 6.367, 23.382], [2.398, 2.868, 21.839], [7.581, 9.757, 19.739], [6.176, 8.15, 19.223], [0.547, 3.343, 14.876], [3.707, 3.381, 16.268], [7.65, 9.865, 21.856], [2.265, 9.788, 19.676], [5.25, 10.127, 18.99], [6.277, 2.863, 23.333], [6.232, 4.612, 21.374], [2.397, 6.37, 21.842], [3.513, 8.12, 21.558], [9.508, 4.8, 18.041], [8.762, 8.115, 21.569], [10.237, 8.116, 22.952], [6.273, 4.505, 19.05], [7.296, 3.609, 17.011], [6.233, 8.108, 21.374], [9.092, 2.862, 23.386], [10.239, 1.116, 22.951], [6.278, 6.361, 23.333], [0.804, 8.242, 19.268], [0.982, 4.618, 21.361], [6.59, 1.126, 19.284], [5.574, 1.557, 15.639], [6.373, 5.861, 17.589], [1.034, 2.869, 23.318], [3.142, 6.319, 17.895], [7.541, 2.942, 19.749], [4.98, 4.617, 22.954], [6.276, 9.865, 23.323], [3.461, 3.099, 18.178], [8.576, 6.537, 15.552], [3.516, 1.117, 21.556], [3.872, 9.486, 16.47], [4.98, 8.116, 22.954], [7.338, 6.372, 19.744], [7.249, 8.341, 17.507], [1.089, 1.135, 19.06], [3.511, 4.621, 21.558], [1.033, 6.367, 23.319], [8.265, 6.384, 17.456], [0.986, 1.123, 21.36], [4.982, 1.116, 22.953], [10.33, 10.059, 18.976], [2.115, 2.943, 19.757], [8.764, 1.115, 21.566], [6.958, 3.018, 15.143], [3.835, 2.868, 23.369], [3.835, 6.37, 23.374], [8.04, 1.012, 17.846], [1.291, 9.15, 14.996], [4.301, 4.886, 18.878], [10.918, 1.587, 17.062], [9.275, 2.744, 12.12], [0.253, 2.909, 10.942], [10.191, 2.644, 19.21], [1.842, 8.014, 17.642], [2.861, 1.142, 18.039], [1.918, 4.578, 17.781], [7.661, 2.199, 11.289], [3.614, 9.857, 18.238], [1.249, 1.701, 15.359], [2.268, 4.958, 13.917], [9.68, 2.632, 13.896], [5.885, 9.444, 15.06], [1.738, 6.359, 19.659], [2.574, 8.352, 15.898]]}, "run_times": ["melt and quench of 2 cells with the learned potential PET-MAD, 64 runs (162 atoms): 3,101 to 7,456 s each on 4 vCPUs (AMD EPYC, Intel Xeon).", "r²SCAN relaxation, 126 runs (162 atoms): 112 to 1,014 s each on 16 vCPUs (AMD EPYC, Intel Xeon).", "HSE06 single point, 4 runs (162 atoms): 435 to 557 s each on 16 vCPUs (AMD EPYC)."]}